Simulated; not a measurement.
{"formula": "Cs9GaO4", "space_group": "I4/mcm", "property": "orbital make-up of the electronic states", "method": {"name": "r²SCAN+rVV10, with Löwdin's projections of the states", "program": "our DFT code", "known_error": "In our tests on 61 crystals, our DFT code and VASP agreed within 0.05 eV on a centre and 1 point on a share nine times in ten, but another choice of orbitals often changes a share by 10 to 60% of itself, and typically moves a centre by 0.1 eV, or by 0.3 for an early metal's d and 0.7 for a metal's p."}, "notes": ["Our DFT code projects the states on free atoms' orbitals, made orthogonal by Löwdin's method, and our own script averages over energy, so counts and shares are approximate.", "A shell's centre is the mean energy of the middle 80% of its filled states, over all its element's atoms, and its marks are the means around their 10% and 90% points. Its count includes its share of the bonds, so a formally empty shell has one too.", "What a shell has below the lowest energy that is counted, as in the 2s bands of N, O and F, is left out, so its count can be short.", "Energies are from the valence-band top, and states are counted down to −12 eV, or −17 for Cs 5p and Ga 4s. A shell may have gaps between its marks, so its centre is a mean and needn't be a level. Weight in a distant band can pull a mark far out, and the centre too.", "The shares of the highest filled and the lowest empty state are means over any states that are degenerate with them. Those within 0.3 eV can differ, since a flatter band nearby can outweigh that state.", "The empty d shell of Cs isn't projected on, so the other atoms' shares take in part of that weight.", "These states are calculated without spin–orbit coupling, which would split Cs 5p.", "The remaining notes are on the crystal's structure and ground state.", "r²SCAN+rVV10 can choose the wrong magnetic order, or give one to a crystal that really has none."], "caution": "Some of these results are doubtful; see the notes after them.", "values": {"filled_shells": {"Cs 5p": {"electrons_per_atom": 5.9, "centre_eV": -10.54, "lower_mark_eV": -11.1, "upper_mark_eV": -10.0}, "Ga 4s": {"electrons_per_atom": 0.5, "centre_eV": -6.22, "lower_mark_eV": -6.5, "upper_mark_eV": -6.2}, "Ga 4p": {"electrons_per_atom": 0.8, "centre_eV": -4.17, "lower_mark_eV": -8.2, "upper_mark_eV": -3.9}, "O 2p": {"electrons_per_atom": 5.3, "centre_eV": -2.98, "lower_mark_eV": -4.9, "upper_mark_eV": -2.5}}, "shares_within_0.3_eV_of_the_valence_band_top_percent": {"O 2p": 2, "the rest": 97}, "shares_within_0.3_eV_of_the_conduction_band_bottom_percent": {"O 2p": 2, "Ga 4s": 1, "the rest": 98}, "shares_of_the_highest_filled_state_percent": {"O 2p": 2, "the rest": 98}, "shares_of_the_lowest_empty_state_percent": {"O 2p": 3, "Ga 4s": 3, "the rest": 94}}, "structure": {"cell": {"a": 15.518, "c": 12.375}, "sites": [["Cs", "4c", 0, 0, 0], ["Cs", "8h", 0.0807, 0.5807, 0], ["Cs", "8h", 0.3369, 0.8369, 0], ["Cs", "16j", 0.2755, 0, 0.25], ["Ga", "4b", 0, 0.5, 0.25], ["O", "16l", 0.0691, 0.5691, 0.34]], "relaxed_in": "r²SCAN+rVV10", "starting_structure": "a calculated one from the Open Quantum Materials Database"}, "ground_state": {"method": "r²SCAN+rVV10", "program": "our DFT code", "energy_above_hull_meV_per_atom": 0, "magnetic_order": "antiferromagnetic"}, "notes_on_the_results": {"notes": ["The highest energy at which Cs 5p holds most of the states is −9.80 eV, and the next band begins 3.55 eV above that.", "The rest of the states lies in shells that aren't named, such as most elements' outer s, or in no orbital, as between the atoms. At the valence-band top and conduction-band bottom it is so large that the named shells are a poor description. Most metals' empty p shells aren't projected on, so their neighbours' counts and shares take in part of that weight.", "The remaining notes are on the crystal's structure and ground state.", "Each spin is spread over several atoms or lies between them. The spin density's absolute value adds up to 1.85 μB per formula unit, and the moments within atomic spheres, without their signs, to 0.02. The state that counts as parallel spins has a net moment of 0.89 μB per formula unit, though part of that state's own spin density is opposed, so that its absolute value adds up to 1.36. DFT often gives a metal weak moments that the real one lacks, so this one's may not be real."]}, "run_times": {"this_property": ["Our DFT code, r²SCAN+rVV10 single point with density of states, with its SCF unconverged (28 atoms, 4×4×4 k-mesh, 6×6×6 k-mesh for the density of states, spin-polarised): 17 min on 16 vCPUs (Intel Xeon).", "Our DFT code, r²SCAN+rVV10 single point with density of states (28 atoms, 4×4×4 k-mesh, 6×6×6 k-mesh for the density of states, spin-polarised): 17 min on 32 vCPUs (Intel Xeon).", "Together these used 13 vCPU-hours."]}}